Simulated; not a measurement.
{"formula": "MnTiTe4", "space_group": "P2/m", "property": "plasma frequency and Fermi velocity", "method": {"name": "r²SCAN+rVV10", "program": "The DFT code and BoltzTraP2 26.3.1", "known_error": "In our tests on 28 metals, its plasma frequencies missed the measured ones by 13% in the median and were mostly too high, most of all in the magnets Fe and FeSn, at 1.7 and 2.6 times the measured."}, "notes": ["BoltzTraP2 interpolated the bands from 2457 irreducible k-points. The sums over the Fermi surface are at 300 K, without spin–orbit coupling. The plasma frequency is Drude's, unscreened. All electrons are taken to have one mean free path λ, which isn't calculated. Correlations that make electrons heavier are left out.", "These are the figures of the magnetic order that is given, and can change much with that order.", "The remaining notes are on the crystal's structure and ground state.", "r²SCAN+rVV10 can give a metal moments that are too large, or that the real one lacks, and can choose the wrong order."], "caution": "The crystal's structure or ground state is in some doubt; see the notes after the results.", "structure": {"cell": {"a": 6.547, "b": 3.799, "c": 7.017, "beta": 107.89}, "sites": [["Mn", "1a", 0, 0, 0], ["Ti", "1e", 0.5, 0.5, 0], ["Te", "2m", 0.2482, 0, 0.7499], ["Te", "2n", 0.2445, 0.5, 0.246]], "relaxed_in": "r²SCAN+rVV10", "starting_structure": "a calculated one from the Alexandria database"}, "values": {"plasma_frequency_eV": 3.05, "rms_fermi_velocity_1e5_m_per_s": 4.8, "resistivity_times_mean_free_path_1e-16_ohm_m2": 27.1, "lowest_plasma_frequency_eV": 2.03, "highest_plasma_frequency_eV": 3.51, "resistivity_times_mean_free_path_along_best_axis_1e-16_ohm_m2": 20.8, "resistivity_times_mean_free_path_along_worst_axis_1e-16_ohm_m2": 51.4, "spin_polarisation_of_current_percent": 39}, "ground_state": {"method": "r²SCAN+rVV10", "program": "dft", "energy_above_hull_meV_per_atom": 32, "magnetic_order": "ferromagnetic"}, "notes_on_the_results": {"notes": ["The plasma frequency is 3.51 eV along a, 3.38 along b and 2.03 normal to the ab plane, with a root mean square of 3.05.", "The resistivity times λ is 20.8 × 10⁻¹⁶ Ω m² along a, 23.1 along b and 51.4 normal to the ab plane, with a harmonic mean of 27.1.", "The mean plasma frequency is 2.54 eV for the majority spin and 1.68 eV for the minority spin, which add in squares. In these sums the two spins have 0.35 and 0.08 states per eV and atom, with root-mean-square velocities of 4.45 and 6.01 × 10⁵ m/s. With one relaxation time, the current's spin polarisation is 39%, in favour of the majority spin.", "The remaining notes are on the crystal's structure and ground state.", "Another structure of this formula, one built by analogy with a form of TiTaTe₄, in space group P-3m1, lies 19 meV per atom below the crystal."]}, "run_times": {"this_property": ["r²SCAN+rVV10 single point with band energies, 9 runs (6 atoms, 560 k-points, spin-polarised): from 20 s (bands at 126 k-points) to 44 s (bands at 320 k-points) on 16 vCPUs, summing to 5.2 min.", "BoltzTraP2, band interpolation and Boltzmann transport, 4 runs (6 atoms, 10 bands): from 8 s (360 irreducible k-points) to 36 s (2,457 irreducible k-points) on 4 vCPUs (AMD EPYC), summing to 64 s.", "Together these used 87 vCPU-minutes."]}}